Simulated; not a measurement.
{"formula": "Sc2GeO5", "space_group": "C2/c", "property": "quasiparticle band gap", "method": {"name": "G₀W₀ from r²SCAN, without phonons or spin–orbit coupling, but for the values that name the coupling", "program": "dft", "known_error": "In our tests on 11 crystals to which it gave over 7 eV, G₀W₀ from r²SCAN missed the measured band gap by 0.45 eV on average and by up to 0.9, and was too wide in all five oxides and too narrow in three of four fluorides."}, "notes": ["For the gap with spin–orbit coupling, each band edge is moved as the coupling moves it in r²SCAN.", "Excitons absorb light below this gap: by some tens of meV in a covalent semiconductor, by up to several tenths of an eV in an oxide, and by 1 to 4 eV where molecular ions or separate groups, such as NO₂⁻ or VO₄³⁻, hold them.", "The DFT code gives the quasiparticle levels, and our own scripts extrapolate them in plane waves and k-points and interpolate them onto a denser mesh of k-points.", "Coordinates of k are in the reciprocal axes of the conventional cell."], "caution": "Some of these results are doubtful; see the notes after them.", "structure": {"cell": {"a": 10.918, "b": 10.491, "c": 10.655, "beta": 93.48}, "sites": [["Sc", "8f", 0.0113, 0.1405, 0.4299], ["Sc", "8f", 0.1548, 0.3512, 0.9382], ["Sc", "8f", 0.1767, 0.3152, 0.2454], ["Ge", "4e", 0, 0.8564, 0.25], ["Ge", "8f", 0.1674, 0.3938, 0.544], ["O", "4e", 0, 0.237, 0.25], ["O", "8f", 0.0128, 0.0482, 0.6149], ["O", "8f", 0.0319, 0.3065, 0.5466], ["O", "8f", 0.1366, 0.2305, 0.7805], ["O", "8f", 0.1537, 0.4557, 0.1135], ["O", "8f", 0.1663, 0.2026, 0.075], ["O", "8f", 0.1761, 0.4536, 0.3881], ["O", "8f", 0.1971, 0.1775, 0.3962]], "relaxed_in": "r²SCAN", "starting_structure": "a calculated one from the Materials Project"}, "values": {"band_gap_eV": 7.12, "gap_type": "indirect, but nearly direct", "valence_top_at": "zone-boundary point k = (1, 0, 0)", "conduction_bottom_at": "Γ", "least_direct_gap_eV": 7.15, "least_direct_gap_at": "Γ", "numerical_error_eV": 0.07, "quasiparticle_weight_at_valence_top": 0.77, "quasiparticle_weight_at_conduction_bottom": 0.81, "gap_between_the_same_states_in_r²SCAN_eV": 4.94, "gap_between_the_same_states_with_bare_exchange_eV": 16.2, "band_gap_with_spin_orbit_eV": 7.12, "least_direct_gap_with_spin_orbit_eV": 7.15}, "ground_state": {"method": "r²SCAN", "program": "dft", "energy_above_hull_meV_per_atom": 0, "band_gap_eV": 4.94, "magnetic_order": "none"}, "notes_on_the_results": {"notes": ["Other k-points, in another valley or along a flat band, lie so near an edge in energy that whether the gap is direct is too close to tell. Taken at face value, the valence band is 0.03 eV lower at Γ than at the zone-boundary point k = (1, 0, 0).", "On 8 k-points, with the screening and the empty bands cut off at 100 eV, G₀W₀'s gap is an unconverged 6.83 eV. Extrapolating the mesh, from 4 and 8 points, changes that by −0.01 eV. Extrapolating the basis, by runs with harder PAW files and cutoffs of up to 260 eV on a coarser mesh, and by a remainder that is fitted to higher cutoffs in small cells, changes it by +0.30 eV. The numerical error is about ±0.07 eV, mostly from the basis.", "Spin–orbit coupling changes r²SCAN's gap by under 0.02 eV.", "The remaining notes are on the crystal's structure and ground state.", "Learned potentials relaxed some other structures of this formula and put them higher, and DFT didn't calculate them, so one may still be lower."]}, "run_times": {"this_property": ["G₀W₀@r²SCAN quasiparticle energies with their ground state, 2 runs (48 atoms): 56 s (4 k-points, 1,581 bands, 100 eV screening cutoff) and 62 s (1 k-point, 3,129 bands, 165 eV screening cutoff) on 16 vCPUs (AMD EPYC).", "G₀W₀@r²SCAN quasiparticle energies with their ground state, 2 runs (48 atoms): 63 s (8 k-points, 1,581 bands, 100 eV screening cutoff) and 2.4 min (1 k-point, 5,996 bands, 260 eV screening cutoff) on 60 vCPUs.", "G₀W₀@r²SCAN quasiparticle energies with their ground state, 2 runs (48 atoms, 1 k-point): 34 s (1,581 bands, 100 eV screening cutoff) and 68 s (1,686 bands, 105 eV screening cutoff) on 4 vCPUs (AMD EPYC).", "r²SCAN single point with band energies (48 atoms, 18 k-points, bands at 2 k-points): 8 s on 16 vCPUs (Intel Xeon).", "r²SCAN+SOC single point with band energies (48 atoms, 18 k-points, with a search for the band edges over many further k-points): 70 s on 16 vCPUs (AMD EPYC).", "Together these used 4.4 vCPU-hours."]}}